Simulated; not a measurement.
{"series": "Core levels after adsorption of compounds of Ga on Ru(0001), with a quarter layer of O in hcp hollows (2×2)", "what_changes": "the ligands", "about": "These values are gathered from the members' own records, and the series may have further members that aren't given here. A pair of members is compared in the methods that have both. The methods disagree on it if two put it in opposite orders, each by more than any stated margin, and it's otherwise too close to tell if one is within that margin. Signs are counted likewise. A percentage is null where the mean size is within the margin. Agreement between methods doesn't show that they're right.", "quantities": [{"quantity": "Ga 2p3/2 binding energy from the Fermi level, in eV", "methods_and_checks": ["Plane-wave PAW DFT in VASP 6.6.1, as the difference of total energies with and without a core hole, corrected on a surface for the hole's periodic images. Each functional takes the same structure, which r²SCAN+rVV10 in our DFT code relaxed, mostly from a learned potential's proposal. Each element's binding energies are tied to one measured line, so the functionals' agreement on their size shows little, and it's their changes between members that test them. The runs have a frozen core, and on our test molecules r²SCAN's 2p shifts of Al, Si, P and S were on average 6 to 7% larger than all-electron PySCF's, by up to 0.6 eV, and some metals' were off by as large a share or more. A small shift whose initial- and final-state parts nearly cancel can be off by a larger one. A member with unlike atoms of an element gives the sort that its note names. Unless the quantity names an element, that atom can be of another element from one member to the next, as the one that binds comes first. Outside metals each face has its own zero, its vacuum level, so a change of binding energy between faces includes that of their potentials, and spectra wouldn't show it as it stands. Members can differ in their site and coverage, and their own records have the known errors."], "members": [{"member": "GaCl3", "note": "2p3/2 of Ga in GaCl3, bonded to 3 Cl, and to O of the surface; its sort is unchecked against measurements", "r²SCAN": 1117.92, "RPBE": 1117.76, "PBEsol": 1117.66}, {"member": "GaMe3", "note": "2p3/2 of Ga in GaMe3, bonded to 3 C, and to O of the surface; its sort is unchecked against measurements", "r²SCAN": 1115.96, "RPBE": 1115.93, "PBEsol": 1115.83}, {"member": "GaEt3", "note": "2p3/2 of Ga in GaEt3, bonded to 3 C, and to O of the surface; its sort is unchecked against measurements", "r²SCAN": 1115.93, "RPBE": 1115.9, "PBEsol": 1115.82}], "agreement": {"margin": 0.1, "all methods": {"on_each_member's_sign": {"agree": 3, "disagree": 0}, "on_each_pair's_order": {"agree": 2, "disagree": 0, "too_close_to_tell": 1}}, "RPBE against r²SCAN": {"on_each_member's_sign": {"agree": 3, "disagree": 0}, "on_each_pair's_order": {"agree": 2, "disagree": 0, "too_close_to_tell": 1}, "mean_difference": -0.0733, "mean_absolute_difference_as_percent_of_the_mean_size": 0.0, "mean_absolute_difference_in_changes_between_members_as_percent_of_their_mean_size": 6.5}, "PBEsol against r²SCAN": {"on_each_member's_sign": {"agree": 3, "disagree": 0}, "on_each_pair's_order": {"agree": 2, "disagree": 0, "too_close_to_tell": 1}, "mean_difference": -0.167, "mean_absolute_difference_as_percent_of_the_mean_size": 0.0, "mean_absolute_difference_in_changes_between_members_as_percent_of_their_mean_size": 7.5}}}, {"quantity": "shift from the substrate's own line, of a surface atom that the species has changed, in eV", "methods_and_checks": ["Plane-wave PAW DFT in VASP 6.6.1, as the difference of total energies with and without a core hole, corrected on a surface for the hole's periodic images. Each functional takes the same structure, which r²SCAN+rVV10 in our DFT code relaxed, mostly from a learned potential's proposal. Each element's binding energies are tied to one measured line, so the functionals' agreement on their size shows little, and it's their changes between members that test them. The runs have a frozen core, and on our test molecules r²SCAN's 2p shifts of Al, Si, P and S were on average 6 to 7% larger than all-electron PySCF's, by up to 0.6 eV, and some metals' were off by as large a share or more. A small shift whose initial- and final-state parts nearly cancel can be off by a larger one. A member with unlike atoms of an element gives the sort that its note names. Unless the quantity names an element, that atom can be of another element from one member to the next, as the one that binds comes first. Outside metals each face has its own zero, its vacuum level, so a change of binding energy between faces includes that of their potentials, and spectra wouldn't show it as it stands. Members can differ in their site and coverage, and their own records have the known errors."], "members": [{"member": "GaCl3", "note": "3d5/2 of surface Ru bonded to 9 Ru, and to Cl of the species; its sort is unchecked against measurements", "r²SCAN": -0.34, "RPBE": -0.31, "PBEsol": -0.28}, {"member": "GaMe3", "note": "3d5/2 of surface Ru bonded to H and 9 Ru; its sort is unchecked against measurements", "r²SCAN": -0.41, "RPBE": -0.38, "PBEsol": -0.35}, {"member": "GaEt3", "note": "3d5/2 of surface Ru bonded to H and 9 Ru; its sort is unchecked against measurements", "r²SCAN": -0.43, "RPBE": -0.41, "PBEsol": -0.37}], "agreement": {"margin": 0.1, "all methods": {"on_each_member's_sign": {"agree": 3, "disagree": 0}, "on_each_pair's_order": {"agree": 0, "disagree": 0, "too_close_to_tell": 3}}, "RPBE against r²SCAN": {"on_each_member's_sign": {"agree": 3, "disagree": 0}, "on_each_pair's_order": {"agree": 0, "disagree": 0, "too_close_to_tell": 3}, "mean_difference": 0.0267, "mean_absolute_difference_as_percent_of_the_mean_size": 6.8, "mean_absolute_difference_in_changes_between_members_as_percent_of_their_mean_size": null}, "PBEsol against r²SCAN": {"on_each_member's_sign": {"agree": 3, "disagree": 0}, "on_each_pair's_order": {"agree": 0, "disagree": 0, "too_close_to_tell": 3}, "mean_difference": 0.06, "mean_absolute_difference_as_percent_of_the_mean_size": 15.3, "mean_absolute_difference_in_changes_between_members_as_percent_of_their_mean_size": null}}}, {"quantity": "shift of the named atom's line from the free molecule's, in eV", "methods_and_checks": ["Plane-wave PAW DFT in VASP 6.6.1, as the difference of total energies with and without a core hole, corrected on a surface for the hole's periodic images. Each functional takes the same structure, which r²SCAN+rVV10 in our DFT code relaxed, mostly from a learned potential's proposal. Each element's binding energies are tied to one measured line, so the functionals' agreement on their size shows little, and it's their changes between members that test them. The runs have a frozen core, and on our test molecules r²SCAN's 2p shifts of Al, Si, P and S were on average 6 to 7% larger than all-electron PySCF's, by up to 0.6 eV, and some metals' were off by as large a share or more. A small shift whose initial- and final-state parts nearly cancel can be off by a larger one. A member with unlike atoms of an element gives the sort that its note names. Unless the quantity names an element, that atom can be of another element from one member to the next, as the one that binds comes first. Outside metals each face has its own zero, its vacuum level, so a change of binding energy between faces includes that of their potentials, and spectra wouldn't show it as it stands. Members can differ in their site and coverage, and their own records have the known errors."], "members": [{"member": "GaMe3", "note": "2p3/2 of Ga in GaMe3, bonded to 3 C, and to O of the surface; counted from free GaMe3's Ga bonded to 3 C; its sort is unchecked against measurements", "r²SCAN": -1.99, "RPBE": -2.05, "PBEsol": -1.94}, {"member": "GaEt3", "note": "2p3/2 of Ga in GaEt3, bonded to 3 C, and to O of the surface; counted from free GaEt3's Ga bonded to 3 C; its sort is unchecked against measurements", "r²SCAN": -1.62, "RPBE": -1.69, "PBEsol": -1.54}], "agreement": {"margin": 0.1, "all methods": {"on_each_member's_sign": {"agree": 2, "disagree": 0}, "on_each_pair's_order": {"agree": 1, "disagree": 0}}, "RPBE against r²SCAN": {"on_each_member's_sign": {"agree": 2, "disagree": 0}, "on_each_pair's_order": {"agree": 1, "disagree": 0}, "mean_difference": -0.065, "mean_absolute_difference_as_percent_of_the_mean_size": 3.6, "mean_absolute_difference_in_changes_between_members_as_percent_of_their_mean_size": 2.7}, "PBEsol against r²SCAN": {"on_each_member's_sign": {"agree": 2, "disagree": 0}, "on_each_pair's_order": {"agree": 1, "disagree": 0}, "mean_difference": 0.065, "mean_absolute_difference_as_percent_of_the_mean_size": 3.6, "mean_absolute_difference_in_changes_between_members_as_percent_of_their_mean_size": 8.1}}}, {"quantity": "C 1s binding energy from the Fermi level, in eV", "methods_and_checks": ["Plane-wave PAW DFT in VASP 6.6.1, as the difference of total energies with and without a core hole, corrected on a surface for the hole's periodic images. Each functional takes the same structure, which r²SCAN+rVV10 in our DFT code relaxed, mostly from a learned potential's proposal. Each element's binding energies are tied to one measured line, so the functionals' agreement on their size shows little, and it's their changes between members that test them. The runs have a frozen core, and on our test molecules r²SCAN's 2p shifts of Al, Si, P and S were on average 6 to 7% larger than all-electron PySCF's, by up to 0.6 eV, and some metals' were off by as large a share or more. A small shift whose initial- and final-state parts nearly cancel can be off by a larger one. A member with unlike atoms of an element gives the sort that its note names. Unless the quantity names an element, that atom can be of another element from one member to the next, as the one that binds comes first. Outside metals each face has its own zero, its vacuum level, so a change of binding energy between faces includes that of their potentials, and spectra wouldn't show it as it stands. Members can differ in their site and coverage, and their own records have the known errors."], "members": [{"member": "GaMe3", "note": "1s of C in GaMe3, bonded to 3 H and Ga; the mean of 2 at 282.84 and 1 at 282.79 in r²SCAN; its sort is unchecked against measurements", "r²SCAN": 282.82, "RPBE": 282.92, "PBEsol": 282.87}, {"member": "GaEt3", "note": "1s of C in GaEt3, bonded to 2 H, C and Ga; its sort is unchecked against measurements", "r²SCAN": 283.19, "RPBE": 283.26, "PBEsol": 283.27}], "agreement": {"margin": 0.1, "all methods": {"on_each_member's_sign": {"agree": 2, "disagree": 0}, "on_each_pair's_order": {"agree": 1, "disagree": 0}}, "RPBE against r²SCAN": {"on_each_member's_sign": {"agree": 2, "disagree": 0}, "on_each_pair's_order": {"agree": 1, "disagree": 0}, "mean_difference": 0.085, "mean_absolute_difference_as_percent_of_the_mean_size": 0.0, "mean_absolute_difference_in_changes_between_members_as_percent_of_their_mean_size": 8.1}, "PBEsol against r²SCAN": {"on_each_member's_sign": {"agree": 2, "disagree": 0}, "on_each_pair's_order": {"agree": 1, "disagree": 0}, "mean_difference": 0.065, "mean_absolute_difference_as_percent_of_the_mean_size": 0.0, "mean_absolute_difference_in_changes_between_members_as_percent_of_their_mean_size": 8.1}}}]}